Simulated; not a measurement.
{"formula": "HgCdS2", "space_group": "R3m", "property": "surface energy and band edges", "of": {"face": "(0 1 -1 8)", "terminations": ["HgCdS2, with HgCdS2 at 2.07 Å beneath it as cut", "HgCdS2, with HgCdS2 at 2.07 Å beneath it as cut"]}, "method": {"name": "r²SCAN+rVV10 on a slab, with HSE06 for the band edges that are marked so", "program": "dft", "known_error": "In our tests on ten faces, ionisation energies were on average 0.4 eV off in HSE06 and 0.8 in r²SCAN, and up to 1.1 and 1.7 too low (MgO), and seven faces' affinities 0.3 and 0.4 eV off on average, and up to 0.9 and 1.2; the surface energy is untested."}, "notes": ["The cut breaks 4.1 Cd–S (2.53 to 2.54 Å) and 4.1 Hg–S (2.55 Å) bonds per nm², for the two new faces together.", "The slab's two sides end in the same planes, but their atoms may lie differently, so its energy and stress are their means, and any pair of numbers has one for each.", "The slab is bare and stoichiometric. A learned potential (PET-OMat) chose its cut and starting positions, from which r²SCAN+rVV10 relaxed it, with its middle held. A reconstruction may have been missed.", "The values leave out spin–orbit coupling."], "caution": "The crystal's structure or ground state is in some doubt; see the notes after the results.", "structure": {"cell": {"a": 4.156, "c": 20.303}, "sites": [["Hg", "3a", 0, 0, 0], ["Cd", "3a", 0, 0, 0.4991], ["S", "3a", 0, 0, 0.1258], ["S", "3a", 0, 0, 0.624]], "relaxed_in": "r²SCAN+rVV10", "starting_structure": "a calculated one from the Alexandria database", "slab": {"atoms": 40, "thickness_A": 20.7, "surface_cell": {"a": 4.16, "b": 11.74, "gamma": 90.0}}}, "values": {"mean_surface_energy_J_per_m2": 0.47, "ionisation_energy_eV": [5.94, 6.0], "electron_affinity_eV": [5.45, 5.51], "ionisation_energy_hse06_eV": [6.28, 6.34], "electron_affinity_hse06_eV": [5.17, 5.22], "mean_tensile_surface_stress_averaged_over_directions_N_per_m": 0.2, "outer_atoms_move_out_from_slab_middle_A": [{"S": 0.19, "Cd": -0.51, "Hg": -0.49}, {"S": 0.18, "Cd": -0.5, "Hg": -0.54}]}, "ground_state": {"method": "r²SCAN+rVV10", "program": "dft", "energy_above_hull_meV_per_atom": 25, "magnetic_order": "none"}, "notes_on_the_results": {"notes": ["Another cut of this face gives 0.52 J/m², as the mean of its two sides.", "The remaining notes are on the crystal's structure and ground state.", "In r²SCAN+rVV10, a gap as narrow as this crystal's is often half the real one, or less."]}, "run_times": {"this_property": ["The learned potential PET-OMat, first guess at the structure, which DFT may not use (4 atoms): 10 s on 4 vCPUs (AMD EPYC).", "The learned potential PET-OMat, screening and relaxations of candidate slabs, 3 runs (at most 128 atoms): from 28 s (1 face) to 4.4 min (12 faces) on 16 vCPUs, summing to 6.1 min.", "r²SCAN+rVV10 relaxation in a fixed cell, 8 runs (cell with vacuum): from 23 s (28 atoms, 16 k-points, 5 steps) to 57 s (40 atoms, 9 k-points, 5 steps) on 16 vCPUs, summing to 5.8 min.", "r²SCAN+rVV10 single point, 14 runs (cell with vacuum): from 9 s (28 atoms, 8 k-points) to 95 s (56 atoms, 16 k-points) on 16 vCPUs, summing to 7.6 min.", "r²SCAN+rVV10 single point, 4 runs: from 17 s (4 atoms, 272 k-points) to 79 s (28 atoms, 8 k-points, cell with vacuum) on 4 vCPUs (Intel Xeon), summing to 2.5 min.", "r²SCAN+rVV10 single point with band energies, 4 runs (cell with vacuum): from 46 s (40 atoms, 21 k-points, bands at 21 k-points) to 2.0 min (56 atoms, 16 k-points, bands at 20 k-points) on 16 vCPUs (AMD EPYC), summing to 5.0 min.", "r²SCAN+rVV10 single point with band energies (4 atoms, 196 k-points, bands at 1 k-point): 7 s on 4 vCPUs (Intel Xeon).", "HSE06 single point with band energies (4 atoms, 196 k-points, bands at 1 k-point): 23 s on 16 vCPUs (AMD EPYC).", "HSE06 single point, 4 runs (cell with vacuum): from 70 s (40 atoms, 4 k-points) to 2.6 min (28 atoms, 8 k-points) on 16 vCPUs, summing to 6.8 min.", "Together these used 8.6 vCPU-hours.", "These runs were for 4 cuts of its faces together."]}}